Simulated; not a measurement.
{"formula": "Nd3Ni2Sn7", "space_group": "Cmmm", "property": "Bader charges", "method": {"name": "r²SCAN, with Bader's analysis of the density", "program": "our DFT code", "known_error": "In our tests on ten compounds of lanthanides with 4f in the core, our DFT code's charge on the lanthanide was 0.03 to 0.08 e higher than VASP's, and no other element's differed by more."}, "notes": ["Sites are numbered by element in the order of the structure's list, and are given only where an element's atoms differ by 0.05 e or more.", "A Bader charge is not an oxidation state: in a salt it's usually smaller, and in an alloy it also counts how the atoms share the space.", "Our own script averages the atoms' charges, and gives any maximum of the density on a bond between two like atoms of a non-metal or metalloid to those atoms.", "Electrons between the atoms, as in an electride, count as an atom's unless the density has a maximum there.", "The values leave out spin–orbit coupling.", "The remaining notes are on the crystal's structure and ground state.", "Nd is calculated as trivalent, with its 4f electrons held in the core, so their moment and levels are left out. Its PAW file is pslibrary's, regenerated with an added f projector that was set by agreement with VASP.", "The ground state's values with spin–orbit coupling are our DFT code's without it, plus the changes that VASP finds in r²SCAN, since our DFT code can't add it with our PAW files that hold 4f electrons in the core."], "values": {"mean_charges_e": {"Nd": 1.42, "Ni": -0.59, "Sn": -0.44}, "charges_of_unlike_sites_e": {"Nd1": 1.38, "Nd2": 1.43, "Sn1": -0.46, "Sn2": -0.78, "Sn3": -0.27, "Sn4": -0.25}, "mean_basin_volumes_Å3": {"Nd": 21.9, "Ni": 16.1, "Sn": 27.1}}, "structure": {"cell": {"a": 4.591, "b": 27.448, "c": 4.571}, "sites": [["Nd", "2a", 0, 0, 0], ["Nd", "4j", 0, 0.3148, 0.5], ["Ni", "4i", 0, 0.1283, 0], ["Sn", "2c", 0.5, 0, 0.5], ["Sn", "4i", 0, 0.2184, 0], ["Sn", "4i", 0, 0.4096, 0], ["Sn", "4j", 0, 0.0901, 0.5]], "relaxed_in": "r²SCAN", "starting_structure": "a calculated one from the Materials Project"}, "ground_state": {"method": "r²SCAN", "program": "our DFT code", "energy_above_hull_meV_per_atom": 21, "magnetic_order_without_4f_moments": "none"}, "run_times": {"this_property": ["Our DFT code, r²SCAN single point with Bader charges (12 atoms, 324 k-points): 24 s on 16 vCPUs (AMD EPYC)."]}}